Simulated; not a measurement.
{"formula": "ZnRhF6", "space_group": "R-3", "property": "orbital make-up of the electronic states", "method": {"name": "r²SCAN, with Löwdin's projections of the states", "program": "our DFT code", "known_error": "In our tests on 61 crystals, our DFT code and VASP agreed within 0.05 eV on a centre and 1 point on a share nine times in ten, but another choice of orbitals often changes a share by 10 to 60% of itself, and typically moves a centre by 0.1 eV, or by 0.3 for an early metal's d and 0.7 for a metal's p."}, "notes": ["Our DFT code projects the states on free atoms' orbitals, made orthogonal by Löwdin's method, and our own script averages over energy, so counts and shares are approximate.", "A shell's centre is the mean energy of the middle 80% of its filled states, over all its element's atoms, and its marks are the means around their 10% and 90% points. Its count includes its share of the bonds, so a formally empty shell has one too.", "What a shell has below the lowest energy that is counted, as in the 2s bands of N, O and F, is left out, so its count can be short.", "In our tests against measurement (in arXiv:1505.05245 and arXiv:2007.11150), r²SCAN put the d states of Zn and Cd 1.6 to 3.2 eV too high.", "Energies are from the valence-band top, and states are counted down to −12 eV, or −17 for Zn 3d. A shell may have gaps between its marks, so its centre is a mean and needn't be a level. Weight in a distant band can pull a mark far out, and the centre too.", "The shares of the highest filled and the lowest empty state are means over any states that are degenerate with them. Those within 0.3 eV can differ, since a flatter band nearby can outweigh that state.", "The rest of the states lies in shells that aren't named, such as most elements' outer s, or in no orbital, as between the atoms. Most metals' empty p shells aren't projected on, so their neighbours' counts and shares take in part of that weight.", "The remaining notes are on the crystal's structure and ground state.", "r²SCAN can choose the wrong magnetic order, or give one to a crystal that really has none."], "caution": "The crystal's structure or ground state is in some doubt; see the notes after the results.", "structure": {"cell": {"a": 4.979, "c": 13.662}, "sites": [["Zn", "3a", 0, 0, 0], ["Rh", "3b", 0, 0, 0.5], ["F", "18f", 0.0118, 0.3628, 0.2486]], "relaxed_in": "r²SCAN", "starting_structure": "a calculated one from the Open Quantum Materials Database"}, "values": {"filled_shells": {"Zn 3d": {"electrons_per_atom": 9.9, "centre_eV": -4.04, "lower_mark_eV": -5.8, "upper_mark_eV": -2.1}, "Rh 4d": {"electrons_per_atom": 6.6, "centre_eV": -3.23, "lower_mark_eV": -6.8, "upper_mark_eV": -0.2}, "F 2p": {"electrons_per_atom": 5.6, "centre_eV": -3.86, "lower_mark_eV": -6.3, "upper_mark_eV": -1.8}}, "shares_within_0.3_eV_of_the_valence_band_top_percent": {"Rh 4d": 60, "F 2p": 36, "Zn 3d": 2, "the rest": 2}, "shares_within_0.3_eV_of_the_conduction_band_bottom_percent": {"Rh 4d": 67, "F 2p": 31, "the rest": 1}, "shares_of_the_highest_filled_state_percent": {"Rh 4d": 58, "F 2p": 37, "Zn 3d": 3, "the rest": 1}, "shares_of_the_lowest_empty_state_percent": {"Rh 4d": 70, "F 2p": 27, "Zn 3d": 1, "the rest": 2}, "other_spins_edge_below_the_valence_band_top_eV": 0.29, "other_spins_edge_above_the_conduction_band_bottom_eV": 1.95, "top_and_bottom_have_opposite_spins": false}, "ground_state": {"method": "r²SCAN", "program": "our DFT code", "energy_above_hull_meV_per_atom": 0, "magnetic_order": "ferromagnetic", "kind_of_order_is_decided_in_this_method": false}, "notes_on_the_results": {"notes": ["The remaining notes are on the crystal's structure and ground state.", "The crystal's relaxation began in space group P-1 with 8 atoms in the primitive cell, and ended within 0.03 Å of the higher symmetry of space group R-3.", "The magnetic order is undecided, since the lowest states are too close to rank with confidence.", "The gap depends on the order: in r²SCAN and on the same k-points, another state, with opposed spins and no net moment, has a gap that is 0.06 eV wider.", "Without a U, the gap in r²SCAN of a compound with moments on an open d shell can be several times too narrow.", "The ground state leaves out spin–orbit coupling, which is strong on Rh, and can change or remove the moments, and with them the order and any gap."]}, "run_times": {"this_property": ["Our DFT code, r²SCAN single point with density of states (8 atoms, 7×7×7 k-mesh, 2,352-point k-mesh for the density of states, spin-polarised): 39 s on 16 vCPUs (AMD EPYC)."]}}